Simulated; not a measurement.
{"formula": "CsMnFeCl6", "space_group": "P312", "property": "magnetic ground state among collinear orders", "method": {"name": "r²SCAN+U+rVV10 (U = 1.7 eV on Mn and 2.5 eV on Fe)", "program": "dft", "known_error": "On oxides and halides with a U in our tests, it told rightly whether a magnet has a net moment or is an antiferromagnet in 158 of 184, missed measured ordered moments by 0.3 μB on average, and gave an order to 10 of 11 that really have none. Its competing phases and elements may have used any of our builds. Put on one zero, their energies agreed within 0.13 meV per atom in nine of ten, but about one magnetic run in fifty ended in another state."}, "notes": ["The moments are spins alone, and a site's is that within a sphere whose radius is about 0.4 of its atom's shortest bond.", "In our tests on five chlorides and bromides, the gap in r²SCAN with a U was up to 1.5 eV too narrow."], "caution": "Some of these results are doubtful; see the notes after them.", "structure": {"cell": {"a": 6.401, "c": 7.726}, "sites": [["Cs", "1a", 0, 0, 0], ["Mn", "1d", "1/3", "2/3", 0.5], ["Fe", "1f", "2/3", "1/3", 0.5], ["Cl", "6l", 0.3767, 0.015, 0.3196]], "relaxed_in": "r²SCAN+U+rVV10 (U = 1.7 eV on Mn and 2.5 eV on Fe)", "starting_structure": "a calculated one from the Alexandria database"}, "values": {"magnetic_order": "ferrimagnetic", "kind_of_order_is_decided_in_this_method": true, "net_moment_μB_per_formula_unit": 0.0, "site_moments_μB": {"Mn": 4.47, "Fe": -4.07, "Cl": -0.08}, "list_of_orders": [{"order": "the ground state's order (spins opposed in all of the Fe–Mn pairs at 3.69 Å and none of the Mn–Mn pairs at 7.76 Å)", "energy_meV_per_magnetic_atom": -8.0}, {"order": "spins opposed in all of the Fe–Mn pairs at 3.69 Å and all of the Mn–Mn pairs at 7.76 Å", "energy_meV_per_magnetic_atom": -8.0}, {"order": "spins opposed in 2/3 of the Fe–Mn pairs at 3.69 Å and all of the Mn–Mn pairs at 7.76 Å", "energy_meV_per_magnetic_atom": -6.1}, {"order": "parallel spins", "energy_meV_per_magnetic_atom": 0}]}, "ground_state": {"method": "r²SCAN+U+rVV10", "program": "dft", "energy_above_hull_meV_per_atom": 43}, "notes_on_the_results": {"notes": ["By their coarse meshes of k-points, the list's energies can be several meV off.", "The crystal's relaxation began in space group C2 with 9 atoms in the primitive cell, and ended within 0.03 Å of the higher symmetry of space group P312.", "Spins are opposed in all of the Fe–Mn pairs at 3.70 Å.", "This is the lowest state found from eight collinear starts. The list's distances and energies, per Mn or Fe atom, are from rougher runs with fewer k-points, on the structure relaxed from parallel spins. With the two compared states relaxed and with the full k-points, this state lies 8.6 meV per Mn or Fe atom below parallel spins. The list leaves out further states, from −6.0 up."]}}